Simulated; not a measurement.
{"formula": "Pb2PtBr8", "space_group": "C2/m", "property": "effective masses", "method": {"name": "r²SCAN+rVV10 without spin–orbit coupling or phonons, as the bare bands' conductivity masses, averaged over each edge's carriers at 300 K", "program": "The DFT code and BoltzTraP2 26.3.1", "known_error": "In our tests against HSE06 with spin–orbit coupling, r²SCAN's mean masses were 8% off for the electrons of 12 semiconductors and 13% off for the holes of nine, which were mostly too light."}, "notes": ["A carrier's mass is the harmonic mean over directions.", "The distance to the next band is the least at one k-point, among the states within 0.1 eV of the edge.", "Spin–orbit coupling on its heavy atoms can change the masses markedly.", "Values are capped at 50 mₑ. A heavier mass is only rough, and the interpolation's noise can make it far too light.", "Coordinates of k are in the reciprocal axes of the conventional cell.", "The remaining notes are on the crystal's structure and ground state.", "In our tests on compounds of Rh, Ir, Pd, Pt or Au with oxygen or a halogen, the gap in r²SCAN+rVV10 was typically 30 to 50% narrower than HSE06's, which may itself be too wide."], "values": {"electron_mass_mₑ": 1.3, "electron_masses_by_direction_mₑ": {"along b": 0.57, "along c": 1.8, "normal to the bc plane": "over 50"}, "electron_density_of_states_mass_mₑ": 2.9, "effective_density_of_conduction_states_at_300_K_per_cm3": 1.3e+20, "conduction_bottom_at": "zone-boundary point k = (0.5, 0.5, −0.5)", "distance_to_the_next_conduction_band_eV": 0.3, "hole_mass_mₑ": 1.8, "hole_masses_by_direction_mₑ": {"normal to the ab plane": 1.1, "along b": 1.6, "along a": 8.5}, "hole_density_of_states_mass_mₑ": 2.8, "effective_density_of_valence_states_at_300_K_per_cm3": 1.2e+20, "valence_top_at": "near k = (0.03, 0.44, 0.01)", "distance_to_the_next_valence_band_eV": 0.34}, "structure": {"cell": {"a": 13.951, "b": 6.776, "c": 7.485, "beta": 92.82}, "sites": [["Pb", "4i", 0.1368, 0, 0.545], ["Pt", "2a", 0, 0, 0], ["Br", "4i", 0.1749, 0, 0.9432], ["Br", "4i", 0.322, 0, 0.4197], ["Br", "8j", 0.0338, 0.2513, 0.2346]], "relaxed_in": "r²SCAN+rVV10", "starting_structure": "a calculated one from the Alexandria database"}, "ground_state": {"method": "r²SCAN+rVV10", "program": "dft", "energy_above_hull_meV_per_atom": 65, "magnetic_order": "none"}, "notes_on_the_results": {"notes": ["Electrons, whose edge lies at the zone-boundary point k = (0.5, 0.5, −0.5): 0.57 mₑ along b, 1.80 along c and 98 normal to the bc plane, with a harmonic mean of 1.30. Their density-of-states mass, with all bands and valleys, is 2.93 mₑ. At the edge's own wavevector, the next band lies 0.45 eV higher. Among the states within 0.1 eV of the edge, that vertical distance falls to about 0.30 eV."]}, "run_times": {"this_property": ["r²SCAN+rVV10 single point with band energies, 5 runs (11 atoms, 36 k-points): from 8 s (bands at 46 k-points) to 17 s (bands at 281 k-points) on 16 vCPUs, summing to 54 s.", "r²SCAN+rVV10 single point with band energies (11 atoms, 36 k-points, bands at 1 k-point): 14 s on 4 vCPUs (Intel Xeon).", "BoltzTraP2, band interpolation and Boltzmann transport (11 atoms, 5 bands, 554 irreducible k-points): 9 s on 4 vCPUs (AMD EPYC).", "Together these used 16 vCPU-minutes."]}}